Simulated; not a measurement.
{"material": "amorphous SiO₂/largely crystalline HfO₂ with an oxide layer of Mo, at 3.6×10¹⁴ cations/cm²", "family": "thinner and thicker dipole layers between amorphous silica and largely crystalline hafnia", "design": {"dopant": "Mo", "codopant": null, "share": 50, "cations": 4}, "added_cations_1e14_per_cm2": {"Mo": 3.63}, "method": "Learned potentials made this structure. NEP89 quenched the two films, and PET-MAD relaxed them, and then, with every mass set to 25 u, melted the middle of the stack at 5000 K, held it at 3200 K for 4.5 ps, cooled it to 1400 K in 9 ps and then to 100 K, and relaxed it. r²SCAN at 500 eV (PAW, Γ point, dipole correction) then relaxed it for up to 12 steps, towards 0.12 eV/Å. Atoms tagged 0 stayed where the potentials put them, and those tagged 2 moved as one body. The undoped stacks' and crystalline oxides' values were calculated beforehand in the DFT code, with the same PAW files. A threshold shift is the vacuum step of a blank, which is the same stack with a layer of HfO₂, less this stack's. The blank's layer has as many cations as this one. What HSE06 adds to the blank is taken from a blank with eight. No cell was tested for whether bonds still join the silica to the hafnia.", "check_against_measurements": "At this dose the method failed its check. With La, Al and Y, mean shifts from the blank were 0.165 V off, where predicting no shift gives 0.166, though the three came out in the measured order. From the stack with no layer, which wasn't the check's zero, they were 0.05 V off. The measured values were interpolated or scaled from other doses, and the other elements and quantities are unchecked at this one. No measured shift was compared for Mo.", "limits": "There is no silicon channel, gate metal or fixed charge, and the layer was put at the interface by hand. The potentials have no explicit long-range electrostatics. PET-MAD's energies favour large dipoles more than r²SCAN's do, so it probably exaggerates differences between layers. The slab's free faces can set its gap. The melt's height is fixed by an assumed volume for each oxide, which the added thickness mostly repeats.", "note": "This is one small glass. Its step scatters from glass to glass by 0.6 to 1.2 V, depending on the layer, so only the mean of many is a prediction. A state's shares are as the DFT code divides it among the atoms, and another division would give other shares.", "zero_of_the_shifts": "The blank only adds HfO₂ to HfO₂, which should shift nothing, yet its vacuum step lies 0.21 ± 0.05 V from that of the stack with no layer, for an unknown cause. So the zero of these shifts is unsure by about that much, and those from the blank were mostly more negative than the measured ones. This layer's mean shift is negative from the blank and positive from the stack with no layer, so the calculation doesn't show which way it moves a threshold.", "r2SCAN": {"vacuum_step_hafnia_less_silica_eV": 0.505, "slab_gap_eV": 1.088, "highest_filled_state_shares": {"Si": 0.0, "O": 0.96, "Hf": 0.04, "Mo": 0.0}, "lowest_empty_state_shares": {"Si": 0.03, "O": 0.4, "Hf": 0.0, "Mo": 0.57}, "threshold_shift_V": -1.686, "largest_force_left_eV_per_angstrom": 0.093, "dopants": {"Mo": {"effective_coordination_number": 3.95, "oxygen_bond_angstrom": 1.788, "share_of_its_oxygens_on_Si": 0.33, "share_of_its_oxygens_on_Hf": 0.44}}, "Si_O_Si_bridges": 44, "oxygens_on_one_Si": 8, "O_O_bonds": 0}, "structure_from_the_learned_potentials": {"cell_angstrom": [10.5, 10.5, 29.0], "elements": "Si Si O O O Si O Si Si O O Si O O Si O O O O O O Si O O Si Si Si Si O O O Si O O O O Si O Si O O O O O Si O O O Si O O Si O Si O O Si O O O Si O Si O O O O O Si O Si O O O O Hf O Hf O Hf O O Hf O Hf Hf O O Hf O O O Hf O Hf O Hf O O O Hf O Hf O Hf Hf O Hf O O O O O O O O O O O O Hf O O O O Hf Hf O O Hf O O O Hf Hf Hf O Hf O O Hf O O O Mo O O Mo O O O Mo O O O Mo O O O O", "tags": "0110110001000111101101101011110110011101111111001001001110100000110001002121111122221222211212122111112211122121112121212212121212222122211122111111111111111111", "positions_angstrom": [[5.265, 9.789, 6.411], [7.579, 5.756, 9.451], [1.267, 6.09, 13.798], [4.364, 3.748, 6.816], [8.598, 5.145, 10.559], [1.154, 4.703, 13.026], [2.082, 4.79, 7.466], [4.171, 7.804, 8.424], [0.012, 1.104, 7.138], [10.381, 10.29, 17.705], [4.382, 6.175, 8.144], [0.307, 8.926, 6.146], [2.952, 1.602, 7.621], [0.009, 0.51, 14.576], [8.885, 9.136, 11.21], [7.896, 3.684, 13.954], [0.431, 4.58, 18.098], [5.263, 8.869, 7.788], [0.061, 3.832, 13.845], [7.75, 0.404, 15.116], [6.665, 4.502, 8.936], [4.028, 8.284, 11.647], [1.784, 2.934, 9.36], [0.81, 10.486, 6.25], [0.538, 10.148, 13.285], [8.231, 9.89, 6.383], [1.988, 7.521, 13.976], [6.793, 7.097, 11.918], [2.648, 4.1, 12.77], [1.781, 0.471, 12.651], [0.596, 0.721, 8.636], [6.58, 4.642, 13.883], [7.428, 9.722, 18.034], [3.448, 6.298, 5.775], [4.139, 8.991, 5.485], [5.579, 9.804, 16.441], [3.107, 0.623, 11.746], [6.79, 2.643, 10.854], [2.056, 1.378, 8.954], [2.889, 7.642, 12.592], [9.421, 8.298, 9.949], [0.861, 8.677, 13.782], [6.708, 6.808, 10.302], [6.404, 5.338, 15.32], [9.975, 4.333, 10.494], [3.931, 1.935, 12.146], [1.498, 8.148, 5.355], [10.365, 4.466, 8.943], [9.245, 4.053, 14.826], [6.758, 9.815, 5.724], [2.825, 8.132, 7.566], [5.769, 3.478, 9.83], [8.307, 6.558, 8.236], [2.994, 7.885, 5.958], [3.934, 8.003, 10.028], [2.742, 0.609, 10.16], [4.085, 3.534, 12.305], [8.932, 0.849, 6.775], [9.97, 9.993, 12.048], [9.318, 9.075, 5.457], [3.603, 5.219, 7.036], [0.397, 2.699, 7.027], [4.455, 2.186, 7.422], [5.073, 0.924, 6.585], [4.626, 4.066, 10.813], [0.556, 4.886, 11.512], [5.297, 2.321, 8.821], [10.45, 8.149, 7.565], [1.056, 3.74, 8.136], [5.398, 7.757, 12.261], [9.045, 8.014, 8.394], [8.076, 9.159, 7.816], [2.129, 5.711, 23.585], [3.712, 1.998, 18.039], [9.125, 5.711, 23.582], [9.293, 8.625, 18.086], [8.0, 8.18, 12.129], [3.983, 5.954, 19.447], [7.36, 4.294, 18.038], [7.494, 0.655, 19.561], [9.118, 2.902, 23.641], [2.124, 0.46, 23.591], [0.376, 1.752, 23.219], [0.38, 0.499, 21.635], [9.181, 3.298, 18.2], [9.131, 9.59, 22.122], [9.13, 0.462, 23.593], [0.375, 3.225, 21.833], [3.877, 7.001, 23.217], [6.991, 7.016, 17.528], [8.18, 1.4, 12.876], [5.626, 8.151, 23.644], [7.362, 5.796, 19.465], [5.622, 0.46, 23.578], [2.468, 8.16, 17.43], [7.385, 0.494, 21.635], [2.128, 4.338, 22.114], [9.048, 7.057, 19.389], [2.176, 4.623, 20.001], [2.002, 9.932, 19.99], [5.571, 8.578, 18.275], [5.644, 9.828, 19.962], [9.122, 4.336, 22.115], [7.363, 5.747, 21.635], [0.456, 6.078, 19.432], [5.486, 3.211, 18.121], [2.062, 1.936, 19.903], [5.62, 4.34, 22.118], [2.129, 2.903, 23.642], [9.194, 9.8, 19.975], [2.127, 8.153, 23.643], [2.293, 7.06, 19.382], [0.545, 2.034, 17.893], [5.789, 2.182, 16.297], [7.381, 8.471, 21.832], [9.097, 4.6, 19.949], [5.622, 5.709, 23.596], [4.185, 7.145, 17.695], [3.865, 0.492, 21.63], [9.184, 1.907, 19.758], [5.628, 9.582, 22.114], [5.619, 2.901, 23.642], [3.867, 4.488, 18.0], [3.878, 8.467, 21.824], [6.865, 7.836, 14.661], [3.872, 1.751, 23.211], [2.163, 3.317, 18.436], [3.874, 3.215, 21.817], [2.021, 10.141, 16.345], [7.376, 7.0, 23.219], [0.38, 8.471, 21.822], [0.381, 5.748, 21.63], [7.369, 3.221, 21.823], [0.394, 0.684, 19.565], [0.38, 7.004, 23.213], [2.128, 9.589, 22.116], [3.881, 5.744, 21.633], [3.751, 0.611, 19.526], [5.624, 4.534, 19.931], [5.731, 7.101, 19.733], [7.372, 1.754, 23.213], [9.132, 8.151, 23.645], [3.755, 9.564, 18.221], [7.787, 1.66, 17.767], [6.752, 0.647, 16.441], [0.533, 7.582, 17.867], [5.741, 1.787, 19.503], [0.859, 0.916, 16.212], [1.866, 2.235, 15.824], [9.029, 5.648, 15.197], [2.582, 7.648, 15.455], [8.222, 1.623, 11.25], [6.971, 5.741, 12.732], [8.038, 10.44, 10.545], [8.942, 8.087, 16.189], [7.649, 6.853, 15.77], [5.244, 3.868, 13.366], [9.627, 2.717, 10.802], [9.408, 3.156, 16.135], [4.082, 9.874, 11.916]]}, "structure_after_r2SCAN": {"cell_angstrom": [10.5, 10.5, 29.0], "elements": "Si Si O O O Si O Si Si O O Si O O Si O O O O O O Si O O Si Si Si Si O O O Si O O O O Si O Si O O O O O Si O O O Si O O Si O Si O O Si O O O Si O Si O O O O O Si O Si O O O O Hf O Hf O Hf O O Hf O Hf Hf O O Hf O O O Hf O Hf O Hf O O O Hf O Hf O Hf Hf O Hf O O O O O O O O O O O O Hf O O O O Hf Hf O O Hf O O O Hf Hf Hf O Hf O O Hf O O O Mo O O Mo O O O Mo O O O Mo O O O O", "tags": "0110110001000111101101101011110110011101111111001001001110100000110001002121111122221222211212122111112211122121112121212212121212222122211122111111111111111111", "positions_angstrom": [[5.265, 9.789, 6.411], [7.583, 5.755, 9.456], [1.323, 6.077, 13.747], [4.364, 3.748, 6.816], [8.616, 5.147, 10.552], [1.236, 4.714, 12.938], [2.082, 4.79, 7.466], [4.171, 7.804, 8.424], [0.012, 1.104, 7.138], [10.627, 10.263, 17.477], [4.382, 6.175, 8.144], [0.307, 8.926, 6.146], [2.952, 1.602, 7.621], [0.123, 0.557, 14.468], [8.908, 9.16, 11.184], [8.0, 3.654, 13.801], [0.66, 4.559, 17.864], [5.263, 8.869, 7.788], [0.153, 3.769, 13.665], [7.973, 0.246, 14.917], [6.665, 4.502, 8.936], [4.072, 8.286, 11.627], [1.787, 2.931, 9.353], [0.81, 10.486, 6.25], [0.598, 10.139, 13.22], [8.231, 9.89, 6.383], [2.029, 7.518, 13.904], [6.819, 7.097, 11.918], [2.727, 4.121, 12.7], [1.846, 0.424, 12.557], [0.596, 0.721, 8.636], [6.671, 4.602, 13.822], [7.655, 9.679, 17.811], [3.448, 6.298, 5.775], [4.139, 8.991, 5.485], [5.804, 9.76, 16.24], [3.185, 0.608, 11.697], [6.835, 2.62, 10.818], [2.056, 1.378, 8.954], [2.885, 7.651, 12.494], [9.452, 8.316, 9.93], [0.88, 8.654, 13.699], [6.727, 6.826, 10.288], [6.565, 5.299, 15.253], [10.001, 4.346, 10.499], [3.987, 1.931, 12.094], [1.498, 8.148, 5.355], [10.365, 4.466, 8.943], [9.363, 4.003, 14.665], [6.758, 9.815, 5.724], [2.825, 8.132, 7.566], [5.8, 3.464, 9.831], [8.307, 6.558, 8.236], [2.994, 7.885, 5.958], [3.959, 8.007, 10.01], [2.797, 0.603, 10.114], [4.157, 3.522, 12.291], [8.932, 0.849, 6.775], [9.996, 10.025, 12.003], [9.318, 9.075, 5.457], [3.603, 5.219, 7.036], [0.397, 2.699, 7.027], [4.455, 2.186, 7.422], [5.073, 0.924, 6.585], [4.678, 4.077, 10.806], [0.633, 4.946, 11.43], [5.297, 2.321, 8.821], [10.45, 8.149, 7.565], [1.056, 3.74, 8.136], [5.412, 7.724, 12.261], [9.045, 8.014, 8.394], [8.076, 9.159, 7.816], [2.375, 5.679, 23.356], [3.959, 1.981, 17.789], [9.37, 5.679, 23.353], [9.526, 8.592, 17.893], [8.021, 8.194, 12.081], [4.213, 5.915, 19.225], [7.602, 4.262, 17.825], [7.737, 0.619, 19.347], [9.363, 2.869, 23.412], [2.369, 0.428, 23.362], [0.621, 1.72, 22.99], [0.625, 0.467, 21.407], [9.411, 3.264, 18.021], [9.377, 9.558, 21.893], [9.375, 0.43, 23.364], [0.62, 3.193, 21.604], [4.122, 6.968, 22.988], [7.218, 6.992, 17.345], [8.218, 1.408, 12.865], [5.872, 8.118, 23.416], [7.585, 5.762, 19.259], [5.868, 0.428, 23.349], [2.69, 8.178, 17.317], [7.63, 0.461, 21.406], [2.373, 4.306, 21.885], [9.262, 7.021, 19.17], [2.422, 4.596, 19.755], [2.229, 9.888, 19.731], [5.796, 8.556, 18.08], [5.902, 9.804, 19.742], [9.368, 4.304, 21.887], [7.608, 5.715, 21.406], [0.679, 6.038, 19.217], [5.721, 3.194, 17.862], [2.314, 1.913, 19.651], [5.865, 4.308, 21.889], [2.375, 2.871, 23.413], [9.441, 9.762, 19.736], [2.372, 8.121, 23.414], [2.52, 7.037, 19.174], [0.752, 2.015, 17.712], [6.074, 2.139, 16.047], [7.627, 8.439, 21.604], [9.348, 4.576, 19.723], [5.868, 5.676, 23.367], [4.395, 7.144, 17.489], [4.11, 0.459, 21.401], [9.412, 1.875, 19.568], [5.873, 9.55, 21.885], [5.865, 2.869, 23.413], [4.109, 4.473, 17.746], [4.123, 8.435, 21.596], [7.038, 7.766, 14.473], [4.117, 1.719, 22.982], [2.405, 3.301, 18.182], [4.119, 3.183, 21.588], [2.263, 10.194, 16.114], [7.622, 6.968, 22.99], [0.625, 8.439, 21.594], [0.627, 5.716, 21.401], [7.615, 3.189, 21.594], [0.642, 0.654, 19.36], [0.625, 6.972, 22.984], [2.374, 9.557, 21.887], [4.126, 5.712, 21.405], [4.005, 0.622, 19.301], [5.851, 4.493, 19.689], [5.953, 7.064, 19.526], [7.618, 1.722, 22.984], [9.377, 8.119, 23.416], [4.008, 9.576, 18.014], [8.056, 1.591, 17.541], [6.998, 0.582, 16.238], [0.745, 7.565, 17.685], [5.989, 1.751, 19.225], [1.073, 0.94, 16.054], [2.046, 2.302, 15.677], [9.184, 5.602, 14.989], [2.711, 7.659, 15.329], [8.278, 1.63, 11.248], [6.994, 5.693, 12.64], [8.069, 10.461, 10.509], [9.156, 8.047, 15.977], [7.856, 6.83, 15.602], [5.319, 3.821, 13.352], [9.688, 2.732, 10.823], [9.574, 3.109, 15.954], [4.179, 9.877, 11.862]]}, "run_times": ["melt and quench of 2 cells with the learned potential PET-MAD, 64 runs (160 atoms): 2,015 to 5,347 s each on 4 vCPUs (AMD EPYC, Intel Xeon).", "r²SCAN relaxation, 128 runs (160 atoms): 120 to 696 s each on 16 vCPUs (AMD EPYC, Intel Xeon).", "HSE06 single point, 4 runs (160 atoms): 704 to 788 s each on 16 vCPUs (AMD EPYC, Intel Xeon)."]}